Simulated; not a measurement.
{"formula": "CrV3Se6", "space_group": "P-1", "property": "electronic permittivity and Born charges", "method": {"name": "HSE06 perturbation theory, with the ions held, on the structure from r²SCAN, in its magnetic order", "program": "dft", "known_error": "In our tests of HSE06 on 15 magnetic insulators, beside four in which it gave no value or didn't finish, the electronic permittivity was typically 6% from the measured one, and no crystal's mean error was much over 10%, except in two compounds of Eu, whose values were 20 and 51% too high."}, "notes": ["HSE06, or a U, can also open a gap in a crystal that is really a metal, and an insulator's response then doesn't apply to it.", "The structure's stability wasn't tested in HSE06.", "The remaining notes are on the crystal's structure and ground state.", "r²SCAN can give a metal moments that are too large, or that the real one lacks, and can choose the wrong order."], "caution": "Some of these results are doubtful; see the notes after them.", "structure": {"cell": {"a": 6.299, "b": 6.202, "c": 6.96, "alpha": 89.56, "beta": 117.48, "gamma": 118.35}, "sites": [["Cr", "1a", 0, 0, 0], ["V", "1g", 0, 0.5, 0.5], ["V", "2i", 0.3534, 0.1993, 0.5287], ["Se", "2i", 0.1517, 0.9082, 0.7419], ["Se", "2i", 0.1756, 0.7656, 0.2663], ["Se", "2i", 0.5056, 0.5973, 0.7576]], "relaxed_in": "r²SCAN", "starting_structure": "a calculated one from the Alexandria database"}, "values": {"electronic_permittivity": null, "refractive_index": null, "principal_refractive_indices": null, "birefringence": null, "reflectance_below_the_gap": null, "electronic_polarisability_Å3_per_formula_unit": null, "electronic_permittivity_tensor": null, "born_charges_e": null}, "ground_state": {"method": "r²SCAN", "program": "dft", "energy_above_hull_meV_per_atom": 53, "magnetic_order": "ferromagnetic"}, "notes_on_the_results": {"notes": ["The numbers that follow are only as calculated, and are too unsure to count as results. The response to a field didn't converge with the k-points of our usual mesh, and a run on a finer one gave no result.", "Electronic permittivity ε∞, with the ions held: principal values of 12.09, 13.14 and 16.65, with a mean of 13.96. Well below the gap and above the vibrations, the mean gives a refractive index of 3.736, and the birefringence is 0.604.", "Born charges in e, as means over directions: Cr +3.28 (principal values +1.80, +2.16 and +5.88), V1 +3.17 (principal values +2.27, +3.05 and +4.18), V2 +2.99 (principal values +2.38, +2.66 and +3.94), Se1 −1.98 (principal values −3.03, −1.66 and −1.25), Se2 −2.07 (principal values −3.09, −1.85 and −1.27), Se3 −2.17 (principal values −3.22, −1.95 and −1.33).", "The crystal has no gap in r²SCAN, and a separate run found one of 0.33 eV in HSE06.", "Where the gap without exact exchange is narrow or closed, as it is here, HSE06's electronic permittivity can be far off.", "The remaining notes are on the crystal's structure and ground state.", "The ground state's bands, in r²SCAN, touch or overlap only slightly, and that functional can close a real gap."]}, "run_times": {"this_property": ["HSE06 single point (10 atoms, 48 k-points, spin-polarised): 78 s on 16 vCPUs (AMD EPYC).", "HSE06 DFPT permittivity and Born charges with their ground state (10 atoms, 48 k-points, spin-polarised): 77 min on 32 vCPUs (AMD EPYC).", "PBEsol+U single point, 14 runs (10 atoms, spin-polarised): from 10 s (3×3×3 k-mesh, light settings) to 20 s (48 k-points) on 4 vCPUs (AMD EPYC), summing to 3.4 min.", "PBEsol+U single point (10 atoms, 448 k-points, spin-polarised): 40 s on 16 vCPUs (AMD EPYC).", "PBEsol+U search for the lowest filling of the orbitals, 2 runs (10 atoms, 12 k-points, spin-polarised, light settings): 12 s to 2.2 min each on 4 vCPUs (AMD EPYC).", "PBEsol+U single point with band energies, 5 runs (10 atoms, 448 k-points, spin-polarised): from 34 s (bands at 15 k-points) to 73 s (bands at 584 k-points) on 16 vCPUs (AMD EPYC), summing to 3.7 min.", "HSE06 DFPT permittivity and Born charges with their ground state, unfinished (10 atoms, 180 k-points, spin-polarised): 11 h on 32 vCPUs (AMD EPYC).", "Together these used 382 vCPU-hours."]}}